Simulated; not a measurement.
{"formula": "TlGdZnSe3", "space_group": "Cmcm", "property": "Bader charges", "method": {"name": "r²SCAN+rVV10, with Bader's analysis of the density", "program": "our DFT code", "known_error": "In our tests on over 100 crystals, our DFT code's and VASP's mean charges of an element differed by 0.01 e in the median, and by about 0.3 e at most, in perchlorates, where our DFT code's match a calculation with all the electrons."}, "notes": ["A Bader charge is not an oxidation state: in a salt it's usually smaller, and in an alloy it also counts how the atoms share the space.", "Our own script averages the atoms' charges, and gives any maximum of the density on a bond between two like atoms of a non-metal or metalloid to those atoms.", "The values leave out spin–orbit coupling.", "The remaining notes are on the crystal's structure and ground state.", "The gap in r²SCAN+rVV10 is typically 20 to 30% too narrow, by our tests.", "With spin–orbit coupling a gap in r²SCAN+rVV10 is usually too narrow, so it needn't be nearer the real one than the gap without.", "r²SCAN+rVV10 can choose the wrong magnetic order, or give one to a crystal that really has none."], "caution": "The crystal's structure or ground state is in some doubt; see the notes after the results.", "structure": {"cell": {"a": 4.111, "b": 14.351, "c": 10.936}, "sites": [["Tl", "4c", 0, 0.2512, 0.25], ["Gd", "4a", 0, 0, 0], ["Zn", "4c", 0, 0.5392, 0.25], ["Se", "4c", 0, 0.9347, 0.25], ["Se", "8f", 0, 0.3679, 0.5642]], "relaxed_in": "r²SCAN+rVV10", "starting_structure": "a calculated one from the Open Quantum Materials Database"}, "values": {"mean_charges_e": {"Tl": 0.62, "Gd": 1.84, "Zn": 0.7, "Se": -1.06}, "mean_basin_volumes_Å3": {"Tl": 30.2, "Gd": 17.1, "Zn": 13.9, "Se": 33.3}}, "ground_state": {"method": "r²SCAN+rVV10", "program": "our DFT code", "energy_above_hull_meV_per_atom": 31, "magnetic_order": "antiferromagnetic"}, "notes_on_the_results": {"notes": ["The remaining notes are on the crystal's structure and ground state.", "The ground state's band edges weren't searched for again with spin–orbit coupling, so its gap with that may be too wide."]}, "run_times": {"this_property": ["Our DFT code, r²SCAN+rVV10 single point with Bader charges (24 atoms, 72 k-points, spin-polarised): 2.2 min on 16 vCPUs (Intel Xeon)."]}}